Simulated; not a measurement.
{"film": "amorphous In–Ga–Zn oxide (In:Ga:Zn = 3:1:1)", "defect": "one added H", "series": "Added H atoms in amorphous In–Ga–Zn oxide (In:Ga:Zn = 3:1:1), from site to site", "method": "Plane-wave PAW DFT in our DFT code, at the one k-point (¼, ¼, ¼) and at the film's own fixed lattice. r²SCAN found the structures, with the middle of a smooth cutoff at 330 eV in the searches and then at 540 eV. HSE06, DD-PBE0 and HISS are single points at those structures, at 510 eV. DD-PBE0 has 1/ε∞ = 0.26 of exact exchange, by the film's calculated ε∞, and HISS is a double range-separated hybrid. An even number of electrons was relaxed without spin, and then tested for a lower magnetic state in r²SCAN, but in the hybrids only at saddles with a narrow gap. \"HSE06, relaxed\" is no single point, but has each structure converged again in HSE06. At each charge DFT relaxed starting structures about the site, and for a full shell that stayed there a learned potential proposed more. The lowest form at the site was taken, which needn't be the lowest in the cell. Where hops were searched, it then settled, step by step, into any lower minimum that it reaches with its electrons kept, either over less than 0.2 eV or, if that minimum is no hop away, by a way no higher than its lowest hop. Values are for the settled form unless they say otherwise. H was searched throughout one sphere, of radius 3.5 Å about an O, so its forms lie at different places. At +1 it's a hydroxyl. At −1 it was searched as H⁻ on metal, and separately as a hydroxyl beside two electrons that metals trap within 4.2 Å of the H, and a level takes the lower of those in each method unless it says otherwise. That second search mostly began by drawing two metals together as the O between them made way. It had no learned potential, hops or settling, so how fast its form arises is unknown, and charge 0 wasn't started from it. A formation energy has the Fermi level at the conduction edge, counts O from ½O₂ and H from ½H₂ at rest, and has Kumagai and Oba's correction for a charge's images. A level (q/q′) is the Fermi level at which those charges tie. Levels are counted from the same method's conduction edge in the perfect cell, with its atoms at rest, so a negative one is in the gap and a positive one in the band. That edge is at Γ, from a 2×2×2 mesh. Electrons that spread over more than a quarter of the atoms are the band's, and give no value. Atoms' shares and charges, lengths and harmonic wavenumbers are r²SCAN's. A free energy adds the ideal gas and three modes for each atom that comes or goes, and no other change in the film's vibrations or edges. To see whether the glass itself had relaxed, each full shell's form was undone, with any missing O put back in the best of up to 25 holes. A form one hop away wasn't, and may include such a gain. It's the end of one of the lowest few hops, and others may end lower. In, Ga and Zn count as bonded to O within 2.65, 2.35 and 2.5 Å, and to H within 2.45, 2.2 and 2.25. A bond to O is broken or made if it passes that by 0.15 Å on both sides. Coordinates are in Å from the O, the vacant site, the H or the middle of two H.", "film's_making": "The film is modelled by 8 cubic, periodic and stoichiometric cells of 168 atoms, with no surface and no hydrogen of their own. A learned potential cooled each from a melt, at 10 K/ps from 1,900 to 700 K, at no pressure. r²SCAN relaxed the cells to zero pressure, though a cube keeps a shear stress of about 1 GPa, and aged them: it put a vacancy (neutral, and +2) or a proton at each O, or a hydride beside each metal atom, relaxed, undid that and relaxed again, and kept any form that was over 0.04 eV lower with no O–O or metal–metal bond. A wider search can still find lower ones. A sputtered or ALD film isn't made so, and its structure may differ.", "known_errors": "At 34 sites r²SCAN's search was repeated with twice the effort and another seed. Of their 60 forms, 49 kept their energy within 0.05 eV. Seven came out lower, by up to 0.4 eV (about 30% of r²SCAN's gap), and four higher, by up to 0.75. Forms in five compositions were relaxed again in cells eight times as large, in r²SCAN at the lower cutoff and with no new search. Some bare vacancies then gave their electrons to the band, and fell by 0.4 to 1.5 eV (30% of r²SCAN's gap or more), so the small cell can hold forms that a film wouldn't. They were all three neutral ones whose filled level lay within 0.3 eV of the conduction edge, three of 13 from there to 0.7, and seven of nine at +1 within 0.6, but none of 13 deeper forms. With electrons kept at the defect, 39 levels moved by 0.05 eV (root mean square; 4% of that gap), and 81 formation energies by 0.06, but 20 others, in which more than five atoms move over 0.5 Å, by 0.18 (15%). At the same structures, 16 r²SCAN levels differed in VASP by 0.04 eV, and 40 formation energies by 0.07 (root mean squares; 3 and 5% of the gap). From each method's conduction edge, 29 levels lay on average 0.57 eV higher in r²SCAN than in the RPA with G₀W₀'s edge, and 0.40 higher in HSE06 (19 and 14% of G₀W₀'s gap). DD-PBE0's and HISS's differed from the RPA's by 2 and 5% of it (root mean squares), though their gaps are 17% wider. Those tests were made before the hydroxyl was searched at −1. With about twice the starts its energy stayed within 0.05 eV at 17 of 24 sites, fell at six, by up to 0.3 eV (about 25% of r²SCAN's gap), and rose at one, by 0.4. A site then also starts from the whole cell's other minima, which lowered about one in eight, by a median of 0.3 eV and up to 1.2. Others may be missed by as much. In cells eight times as large, 20 forms with two electrons trapped beside one H were relaxed again too. Five of the nine whose filled level lay over r²SCAN's conduction edge or within 0.3 eV of it gave them to the band, but none of 11 deeper ones. With their electrons kept, their levels moved by 0.05 eV (root mean square; 3% of r²SCAN's gap). With the hydroxyl, 13 r²SCAN levels differed in VASP by 0.02 eV (2% of the gap), and 11 lay on average 0.57 eV over the RPA's, HSE06's 0.36 over, DD-PBE0's 0.04 under and HISS's 0.06 over (19, 12, 1 and 2% of G₀W₀'s gap). The correction for images puts its whole charge at the H, which by a model of two point charges lowers its level by about 0.02 eV.", "lab_check": "We found no measured thermodynamic level or formation energy of this defect in an amorphous film, so those and their trends with composition are unchecked. r²SCAN and HSE06 make H a shallow donor in crystalline ZnO, In₂O₃ and β-Ga₂O₃, as H or muonium is observed to be, while DD-PBE0 and HISS put its (+1/−1) level 0.3 eV under β-Ga₂O₃'s conduction edge. In dense amorphous InGaZnO₄ each method makes the lowest H⁺ stabler than the lowest H⁻ up to the conduction edge, in all eight cells, and in HSE06 no neutral atom was stable at any of 58 sites, as measured carriers and muons imply. A hydroxyl beside two trapped electrons, which was searched after that check, is stabler than the cell's lowest H⁺ at the edge in one of them in DD-PBE0 and HISS, and in none in r²SCAN or HSE06. With no bar set, H⁻'s filled level there (at the 50 or so sites where it stood out from the valence band) was on average 27% shallower in HSE06 than a measured state that grows with H but may be OH's, and 3 to 6% deeper in HISS and DD-PBE0. Five of hydrogen's harmonic wavenumbers in crystalline ZnO and In₂O₃ were 5.3% from measured ones in r²SCAN (root mean square, with the stretches' anharmonicity taken out), which just misses our bar of 5%. HSE06's gap of amorphous InGaZnO₄ is 21% under measured ones, and DD-PBE0's and HISS's are 8 to 9% over.", "cell": {"atoms": "In42 Ga14 Zn14 O98", "side_Å": 13.01, "film's_density_g/cm³": 6.27}, "site": "cell 4, site 144, an O that was chosen at random, apart from its cell's others", "cell's_gap_eV": {"r²SCAN": 1.3, "HSE06": 2.39, "DD-PBE0": 3.17, "HISS": 3.3, "HSE06, relaxed": 2.48}, "calculated_static_permittivity_in_the_correction": 13.9, "charges": [{"charge": "+1", "starting_structures": "52, of which 10 went to another place or bonding", "hydrogen_is": "a hydroxyl", "hydrogen": [{"nearest_O_Å": 1.0, "next_O_Å": 1.65, "between_those_O_Å": 2.62, "nearest_O's_metals": "Zn at 1.99 Å (4 O), In at 2.13 Å (5 O), Zn at 2.41 Å (5 O)", "Bader_charge_e": 0.62}], "from_the_chosen_site_Å": 1.16, "film's_change": {"furthest_move": "Zn by 0.79 Å", "move_over_0.5_Å": "1 Zn", "bonds_broken": "1 Zn–O", "bonds_made": "1 Zn–O"}, "atoms_within_3.5_Å_xyz": "H 0.00 0.00 0.00; O 0.00 -0.93 0.37; O 0.39 1.34 -0.89; Zn -0.25 -1.98 -1.31; Zn 2.11 1.23 0.12; In -1.03 -0.94 2.24; Zn 1.28 0.55 -2.45; O -1.29 1.20 2.24; Zn 1.98 -1.16 1.73; O 1.33 -1.39 -2.39; O 3.02 -0.52 0.26; Ga -0.48 2.94 -0.96; O -2.23 -1.73 -1.62; O 1.85 1.96 1.90; O 0.77 -0.69 3.24", "H's_wavenumbers_cm⁻¹": [3040, 1157, 1030], "formation_energy_eV": {"r²SCAN": -1.29, "HSE06": -1.19, "DD-PBE0": -0.86, "HISS": -0.91, "HSE06, relaxed": -1.14}, "of_which_the_images'_correction_in_r²SCAN_eV": 0.1, "to_add_for_a_free_energy_eV": {"for its H, against 0.05 bar of H₂": {"100 °C": 0.44, "250 °C": 0.57}}}, {"charge": "0", "searched_without": "any start from the hydroxyl beside trapped electrons, which with one electron may be a form too, and the lowest", "starting_structures": "2, of which 1 gave electrons to the conduction band", "hydrogen_is": "H on metal", "hydrogen": [{"nearest_O_Å": 1.993, "its_metals": "In at 1.91 Å (5 O), Ga at 1.95 Å (4 O)", "Bader_charge_e": -0.2}], "from_the_chosen_site_Å": 1.96, "film's_change": {"furthest_move": "O by 0.15 Å"}, "formation_energy_eV": {"r²SCAN": 1.97, "HSE06": 2.21, "DD-PBE0": 2.22, "HISS": 2.36}}, {"charge": "−1", "searched_as": "H⁻ on metal", "starting_structures": "45, of which 7 went to another place or bonding and 10 gave electrons to the conduction band", "hydrogen_is": "H on metal", "hydrogen": [{"nearest_O_Å": 2.353, "its_metals": "Ga at 1.67 Å (4 O), In at 1.79 Å (5 O)", "Bader_charge_e": -0.46}], "from_the_chosen_site_Å": 2.34, "film's_change": {"furthest_move": "O by 0.19 Å"}, "atoms_within_3.5_Å_xyz": "H 0.00 0.00 0.00; Ga -1.35 -0.31 -0.93; In 1.05 0.00 1.45; O -1.90 1.37 -0.13; O -0.20 -0.81 -2.30; O 2.49 -0.17 -0.13; O -2.30 -1.26 0.37; Zn 1.80 -0.97 -1.78; O 0.91 -2.40 1.06; O 0.73 2.19 1.65; O -0.78 -0.63 2.67; In -1.08 -2.53 1.68; In -2.64 0.37 1.88; In -1.06 3.09 0.83", "H's_wavenumbers_cm⁻¹": [2007, 789, 588], "highest_filled_Kohn–Sham_level_with_over_8%_on_H,_where_near_or_over_the_valence_edge_eV": {"r²SCAN": -0.91, "HSE06": -1.8, "DD-PBE0": -2.57, "HISS": -2.61, "HSE06, relaxed": -1.83}, "formation_energy_eV": {"r²SCAN": 1.08, "HSE06": 0.98, "DD-PBE0": 0.63, "HISS": 0.62, "HSE06, relaxed": 0.94}, "of_which_the_images'_correction_in_r²SCAN_eV": 0.1, "to_add_for_a_free_energy_eV": {"for its H, against 0.05 bar of H₂": {"100 °C": 0.32, "250 °C": 0.44}}}, {"charge": "−1", "searched_as": "a hydroxyl beside two trapped electrons", "starting_structures": "104, of which 62 gave electrons to the conduction band, 15 went to another place or bonding and 4 trapped their charge elsewhere in the film. The structure given was relaxed from a minimum of another search in this cell", "hydrogen_is": "a hydroxyl", "hydrogen": [{"nearest_O_Å": 1.005, "next_O_Å": 1.59, "between_those_O_Å": 2.56, "nearest_O's_metals": "Zn at 2.05 Å (5 O), Zn at 2.13 Å (4 O), In at 2.23 Å (5 O)", "Bader_charge_e": 0.62}], "trapped_electrons": {"of_the_highest_filled_level": "In with 4 O has 29% (and gains 0.77 e), In with 5 O has 10% (and gains 0.28 e)", "closest_of_those_metals": "In–In at 2.91 Å, against 3.21 in the perfect film"}, "from_the_chosen_site_Å": 3.24, "film's_change": {"furthest_move": "O by 1.62 Å", "move_over_0.5_Å": "5 O, 1 In and 1 Zn", "bonds_broken": "4 In–O and 2 Zn–O", "bonds_made": "3 In–O, 2 Ga–O and 2 Zn–O"}, "atoms_within_3.5_Å_xyz": "H 0.00 0.00 0.00; O -0.08 -0.39 0.92; O 0.20 1.05 -1.17; Zn -1.93 0.63 1.23; Zn -1.66 0.31 -1.77; Zn 1.95 0.11 -1.57; In 1.93 -0.17 1.85; O 1.48 -1.80 -1.52; Zn -0.25 -2.69 -1.06; In 1.21 2.66 -0.14; O 2.80 0.87 -0.03; Zn -1.01 -1.64 2.24; O -2.74 1.15 -0.39; O -1.76 -1.67 -1.78; O -2.72 -1.27 1.20; O 1.75 2.07 2.05; O -1.36 1.69 2.71", "H's_wavenumbers_cm⁻¹": [2899, 1138, 808], "trapped_electrons'_Kohn–Sham_level_eV": {"r²SCAN": -0.15, "HSE06": -0.66, "DD-PBE0": -1.38, "HISS": -1.12, "HSE06, relaxed": -0.83}, "formation_energy_eV": {"r²SCAN": 1.15, "HSE06": 1.0, "DD-PBE0": 0.67, "HISS": 0.85, "HSE06, relaxed": 0.95}, "of_which_the_images'_correction_in_r²SCAN_eV": 0.07, "relaxed_at_+1,_in_r²SCAN_at_the_lower_cutoff": {"over_the_form_given_at_+1_eV": 0.05, "film's_furthest_atom_from_its_first_place_Å": 1.11}}], "level_(+1/−1)_from_the_conduction_edge_eV": {"r²SCAN": 1.19, "HSE06": 1.09, "DD-PBE0": 0.75, "HISS": 0.77, "HSE06, relaxed": 1.04}, "that_level_with_each_form_at_−1_eV": {"searched as H⁻ on metal": {"r²SCAN": 1.19, "HSE06": 1.09, "DD-PBE0": 0.75, "HISS": 0.77, "HSE06, relaxed": 1.04}, "searched as a hydroxyl beside two trapped electrons": {"r²SCAN": 1.22, "HSE06": 1.09, "DD-PBE0": 0.77, "HISS": 0.88, "HSE06, relaxed": 1.05}}, "stable_charge_at_the_conduction_edge,_before_any_hop": {"r²SCAN": "+1", "HSE06": "+1", "DD-PBE0": "+1", "HISS": "+1", "HSE06, relaxed": "+1"}, "those_methods_agree_on_it": true, "notes": ["At charge 0, in relaxed HSE06, the electrons lie in the conduction band, so there is no value.", "At charge 0, the program warns of gap_may_close in relaxed HSE06.", "At charge 0, relaxing in HSE06 led to another structure, with a move of 1.8 Å, so that has no value.", "In the second form at −1, in r²SCAN, the highest filled level lies over the conduction edge or within 0.3 eV of it, so in a larger cell the band may take its electrons.", "In the second form at −1, the search's lowest form didn't keep its electrons at the full cutoff, so this is the next that did, which lay 0.29 eV higher in the search."], "note_on_the_runs": "A run of rough relaxations has up to four, with the time of all and the steps of the longest.", "run_times": ["rough r²SCAN relaxations of a search, in our DFT code, 30 runs (168 to 169 atoms): 74 to 691 s each on 8 vCPUs (AMD EPYC).", "relaxations with a learned potential, and not DFT, 2 runs (169 atoms): 7 s each on one shared H100.", "r²SCAN relaxation and single point, in our DFT code, 5 runs (169 atoms): 205 to 998 s each on 8 vCPUs (AMD EPYC, Intel Xeon).", "single points in HSE06, DD-PBE0, HISS, with the search for lower states, in our DFT code, 4 runs (168 to 169 atoms): 39 to 110 s each on one H200.", "HSE06 relaxation and single point, in our DFT code, 4 runs (168 to 169 atoms): 21 to 56 s each on one H200.", "r²SCAN force constants by finite differences, in our DFT code, 3 runs (169 atoms): 173 to 620 s each on 8 vCPUs (AMD EPYC, Intel Xeon).", "the molecule H₂ in each method, in our DFT code (2 atoms): 46 s on one H200.", "rough r²SCAN relaxations of a search, in our DFT code, 30 runs (168 to 169 atoms): 103 to 2,981 s each on 4 vCPUs (AMD EPYC, Intel Xeon).", "single points in HSE06, DD-PBE0, HISS, with the search for lower states, in our DFT code (169 atoms): 86 s on one H100.", "HSE06 relaxation and single point, in our DFT code (169 atoms): 31 s on one H100.", "rough r²SCAN relaxations of a search, in our DFT code (168 atoms): 7 s on one H200.", "r²SCAN relaxation and single point, in our DFT code (168 atoms): 14 s on one H200.", "single points in r²SCAN, HSE06, DD-PBE0, HISS, with the search for lower states, in our DFT code (168 atoms): 146 s on one H200.", "single points in HSE06, with the search for lower states, in our DFT code (168 atoms): 36 s on one H200."]}